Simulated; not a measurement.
{"formula": "La3Y3Al22", "space_group": "Cm", "property": "relaxed structure and formation energy", "method": {"name": "r²SCAN", "program": "dft", "known_error": "On alloys and other crystals with few anions or none in our tests, it missed measured formation enthalpies by 0.05 eV per atom and volumes by 1.5% on average. Its competing phases and elements may have used any of our builds. Put on one zero, their energies agreed within 0.13 meV per atom in nine of ten, but about one magnetic run in fifty ended in another state."}, "notes": ["A learned potential took the relaxation's first steps, and DFT finished it. No distortion of lower symmetry was looked for, except any that an order of spins or orbitals brings, so the crystal may be unstable against one.", "The hull is built from a list of measured and predicted phases of these elements, in the same method. Most of those were relaxed by a learned potential and then loosely by DFT, which in a few left the potential's cell as it was.", "In our tests the cohesive energies of 22 transition metals missed by 0.4 eV per atom on average, and a compound carries its elements' errors in proportion.", "The states at the Fermi level are averaged over about 0.1 eV.", "A label such as La1 counts that element's sites, in the structure's order.", "The formation energy is relative to double hcp La, hcp Y (ferromagnetic in r²SCAN, unlike the real metal; the moments lower that metal by about 40 meV per Y atom) and fcc Al.", "Our list of phases has no other structure of this formula, so none was compared."], "values": {"formation_energy_eV_per_atom": -0.385, "energy_above_hull_meV_per_atom": 23, "cohesive_energy_eV_per_atom": 4.07, "band_gap_eV": 0.0, "states_at_fermi_level_per_eV_per_atom": 0.3, "unenhanced_sommerfeld_coefficient_mJ_per_K2_per_mol_of_atoms": 0.71, "density_g_per_cm3": 3.76, "volume_Å3_per_atom": 20.16, "magnetic_order": "none", "dimensions_of_bonding": 3, "is_polar": true, "nearest_neighbours_Å": {"Al–Al": 2.6, "Y–Al": 3.13, "La–Al": 3.19}, "neighbours": {"La1, La2 and La3": "16 Al at 3.19 to 3.69 Å", "Y1 and Y3": "16 Al at 3.16 to 3.61 Å", "Y2": "16 Al at 3.13 to 3.64 Å", "Al1 and Al6": "6 Al at 2.64 to 2.80 Å, 3 Y at 3.20 to 3.22 Å and 1 La at 3.57 to 3.59 Å [1 more Al at 3.40 to 3.44 Å]", "Al2": "8 Al at 2.79 to 3.04 Å, 2 Y at 3.22 Å and 2 La at 3.29 Å [cuboctahedron]", "Al3, Al9, Al12 and Al17": "6 Al at 2.63 to 2.83 Å, 1 Y at 3.17 to 3.21 Å and 3 La at 3.23 to 3.61 Å [1 more Al at 3.40 to 3.45 Å]", "Al4": "5 Al at 2.60 to 2.75 Å and 4 Y (2 at 3.19 and 2 at 3.32 Å)", "Al5 and Al21": "8 Al at 2.61 to 3.07 Å, 2 La at 3.19 to 3.23 Å and 2 Y at 3.60 to 3.61 Å", "Al7": "5 Al at 2.60 to 2.73 Å, 4 Y (2 at 3.22 and 2 at 3.32 Å) and 1 La at 3.63 Å", "Al8, Al18 and Al22": "5 Al at 2.61 to 2.83 Å, 3 La (2 at 3.22 and 1 at 3.64 to 3.66 Å) and 2 Y at 3.33 to 3.35 Å", "Al10 and Al16": "8 Al at 2.60 to 3.04 Å, 3 Y (1 at 3.13 to 3.16 and 2 at 3.60 to 3.61 Å) and 1 La at 3.19 to 3.20 Å", "Al11 and Al19": "5 Al at 2.60 to 2.77 Å, 2 La at 3.22 Å and 3 Y at 3.32 to 3.64 Å", "Al13": "8 Al at 2.83 to 3.07 Å and 4 La (2 at 3.26 and 2 at 3.27 Å) [cuboctahedron]", "Al14": "6 Al at 2.64 to 2.87 Å, 2 Y at 3.20 and 3.52 Å and 2 La at 3.24 Å [1 more Al at 3.45 Å]", "Al15": "5 Al (2 at 2.63, 2 at 2.64 and 1 at 2.81 Å), 3 La (2 at 3.24 and 1 at 3.62 Å) and 2 Y at 3.33 Å", "Al20": "6 Al at 2.64 to 2.85 Å, 2 Y at 3.16 and 3.59 Å and 2 La at 3.22 Å [1 more Al at 3.44 Å]"}, "lowest_mixture_of_other_formulas": [{"formula": "La3Al11", "space_group": "Immm", "share_of_atoms": 0.5, "formation_energy_eV_per_atom": -0.414, "structure_is_from": "the Materials Project"}, {"formula": "YAl3", "space_group": "P6_3/mmc", "share_of_atoms": 0.429, "formation_energy_eV_per_atom": -0.468, "structure_is_from": "the Materials Project"}, {"formula": "Al", "share_of_atoms": 0.071}], "energy_above_that_mixture_meV_per_atom": 23}, "structure": {"cell": {"a": 16.274, "b": 4.419, "c": 16.26, "beta": 105.08}, "sites": [["La", "2a", 0, 0, 0], ["La", "2a", 0.1865, 0, 0.8141], ["La", "2a", 0.5008, 0, 0.4996], ["Y", "2a", 0.3431, 0, 0.655], ["Y", "2a", 0.6859, 0, 0.314], ["Y", "2a", 0.8435, 0, 0.159], ["Al", "2a", 0.0479, 0, 0.227], ["Al", "2a", 0.095, 0, 0.405], ["Al", "2a", 0.142, 0, 0.5847], ["Al", "2a", 0.1963, 0, 0.1759], ["Al", "2a", 0.1998, 0, 0.0156], ["Al", "2a", 0.273, 0, 0.4522], ["Al", "2a", 0.3277, 0, 0.3069], ["Al", "2a", 0.3585, 0, 0.0088], ["Al", "2a", 0.4129, 0, 0.8583], ["Al", "2a", 0.4888, 0, 0.3008], ["Al", "2a", 0.4912, 0, 0.1416], ["Al", "2a", 0.5453, 0, 0.7268], ["Al", "2a", 0.5932, 0, 0.9073], ["Al", "2a", 0.6406, 0, 0.09], ["Al", "2a", 0.6944, 0, 0.6703], ["Al", "2a", 0.6997, 0, 0.5096], ["Al", "2a", 0.7732, 0, 0.9554], ["Al", "2a", 0.8274, 0, 0.8038], ["Al", "2a", 0.8593, 0, 0.5074], ["Al", "2a", 0.914, 0, 0.3595], ["Al", "2a", 0.9869, 0, 0.8001], ["Al", "2a", 0.9922, 0, 0.6408]], "relaxed_in": "r²SCAN", "before_relaxation": {"source": "a guess, made by putting other elements into another crystal's structure, and relaxing or resizing it with learned potentials", "space_group": "Cm", "cell": {"a": 16.32, "b": 4.407, "c": 16.311, "beta": 104.86}, "sites": [["La", "2a", 0, 0, 0], ["La", "2a", 0.1844, 0, 0.8155], ["La", "2a", 0.5004, 0, 0.4989], ["Y", "2a", 0.3417, 0, 0.6547], ["Y", "2a", 0.6835, 0, 0.315], ["Y", "2a", 0.8424, 0, 0.1601], ["Al", "2a", 0.0464, 0, 0.2282], ["Al", "2a", 0.0932, 0, 0.4054], ["Al", "2a", 0.1403, 0, 0.5864], ["Al", "2a", 0.1943, 0, 0.1764], ["Al", "2a", 0.1999, 0, 0.017], ["Al", "2a", 0.2714, 0, 0.4519], ["Al", "2a", 0.3253, 0, 0.3064], ["Al", "2a", 0.358, 0, 0.0115], ["Al", "2a", 0.4103, 0, 0.8592], ["Al", "2a", 0.4858, 0, 0.3002], ["Al", "2a", 0.4917, 0, 0.1427], ["Al", "2a", 0.5439, 0, 0.7261], ["Al", "2a", 0.5917, 0, 0.9077], ["Al", "2a", 0.6407, 0, 0.0908], ["Al", "2a", 0.6941, 0, 0.6711], ["Al", "2a", 0.6995, 0, 0.5111], ["Al", "2a", 0.7732, 0, 0.9562], ["Al", "2a", 0.826, 0, 0.8036], ["Al", "2a", 0.8577, 0, 0.5071], ["Al", "2a", 0.9108, 0, 0.3591], ["Al", "2a", 0.9845, 0, 0.7992], ["Al", "2a", 0.9897, 0, 0.6406]]}}, "notes_on_the_results": {"notes": ["The relaxed crystal is itself among the listed phases, one built by analogy with a form of La₃Nd₃Al₂₂.", "No moments survive from a start with parallel spins."]}, "run_times": {"relaxation_and_ground_state": ["The learned potential PET-MAD, first guess at the structure, which DFT may not use (28 atoms): 10 s on 4 vCPUs (AMD EPYC).", "r²SCAN single point, 4 runs (28 atoms): from 13 s (80 k-points, light settings) to 28 s (80 k-points, spin-polarised, light settings) on 16 vCPUs (AMD EPYC), summing to 87 s.", "r²SCAN relaxation (28 atoms, 80 k-points, 5 steps): 30 s on 16 vCPUs (AMD EPYC).", "r²SCAN single point with band energies (28 atoms, 80 k-points, bands at 114 k-points): 53 s on 16 vCPUs (AMD EPYC).", "Together these used 46 vCPU-minutes."]}}